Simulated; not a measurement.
{"formula": "CaZrSi2O7", "space_group": "C2", "property": "point defect", "of": {"defect": "P on Si's site"}, "method": {"name": "HSE06 supercell at one k-point, with the atoms held where r²SCAN left them after a search in PBEsol, and corrected for its size", "program": "VASP 6.6.1, with our DFT code for the band gap and the permittivities, and pydefect 0.10.1 for the correction", "known_error": "Twenty donors' levels were 0.13 eV from measured ones on average, but the eight deeper than 0.1 eV were 0.3 off and the worst 1.2."}, "notes": ["Charges from +1 to −3 were calculated, in a supercell of 88 atoms whose images lie 10.5 Å apart. There, at one mean-value k-point, away from Γ, VASP relaxed 19 defect structures with PBEsol, and then, with r²SCAN, the best at each charge that the defect held. A relaxation stops, often at its first step in the second functional, once it is predicted to gain under 4 meV more in the first or 8 meV in the second, and that gain is counted. One that runs out of steps may have up to 50 meV left. The size correction (after Kumagai and Oba) uses a static permittivity of 8.8 to 15.3 by axis.", "Only the nearest neighbours are listed, so longer bonds may be left out.", "The remaining notes are on the crystal's structure and ground state.", "The gap in r²SCAN is typically 20 to 30% too narrow, by our tests."], "caution": "Some of these results are doubtful; see the notes after them.", "structure": {"cell": {"a": 6.855, "b": 8.675, "c": 4.69, "beta": 101.52}, "sites": [["Ca", "2a", 0, 0, 0], ["Zr", "2a", 0, 0.6084, 0], ["Si", "4c", 0.2132, 0.2858, 0.4186], ["O", "2b", 0, 0.2338, 0.5], ["O", "4c", 0.1247, 0.7929, 0.2802], ["O", "4c", 0.1909, 0.4469, 0.2366], ["O", "4c", 0.235, 0.6464, 0.7872]], "relaxed_in": "r²SCAN", "starting_structure": "a measured one from the Crystallography Open Database"}, "values": {"host_band_gap_eV": 6.59, "stable_charges": [1, -1, -2, -3], "transition_levels": [{"charges": "+1/-1", "above_valence_band_eV": 5.59, "below_conduction_band_eV": 1.0}, {"charges": "-1/-2", "above_valence_band_eV": 6.3, "below_conduction_band_eV": 0.29}, {"charges": "-2/-3", "above_valence_band_eV": 6.51, "below_conduction_band_eV": 0.08}]}, "ground_state": {"method": "r²SCAN", "program": "our DFT code", "energy_above_hull_meV_per_atom": 9, "magnetic_order": "none"}, "notes_on_the_results": {"notes": ["VASP then ran HSE06 on five of the defect's structures and on the perfect cell, with the atoms held. Those are the states that were stable in r²SCAN or might become so, and the hybrid hasn't tested any other charge. The valence-band top is the perfect cell's highest level, moved by r²SCAN's step from its k-point to the true top, and the gap of 6.6 eV is HSE06's by our DFT code.", "As the Fermi level rises through the gap, the defect's charge goes from +1 to −1, then −2, then −3. (+1/−1) lies 5.59 eV above the valence-band top and 1.00 eV below the conduction-band bottom. It takes more than one electron at once (negative U), and there the charge 0 lies 0.30 eV higher. (−1/−2) lies 6.30 eV above the valence-band top and 0.29 eV below the conduction-band bottom. (−2/−3) lies 6.51 eV above the valence-band top and 0.08 eV below the conduction-band bottom.", "Counting from the valence-band top, the study from r²SCAN's energies, in the same gap, has (+1/0) at 5.15 eV; (0/−1) unsettled at 5.78 eV; (−1/−2) at 6.25 eV; (−2/−3) at 6.45 eV. That study's energy at a charge of 0 isn't plain r²SCAN's, whose self-interaction tends to spread a carrier. The trapped electron's energy is taken from its orbital, as calculated in the same structure without that carrier.", "At a charge of +1, it has 4 O at 1.53 to 1.57 Å, where Si had 4 O at 1.61 to 1.65 Å. At a charge of −1, it has 3 O at 1.63 Å, where Si had 4 O at 1.61 to 1.65 Å (of which 1 O is now 2.39 Å away), and lies 0.4 Å off the site, and 2 O atoms have moved 0.7 to 0.8 Å off their sites. At a charge of −2, with one unpaired electron and 87% of the atoms' spin on one Zr, it has 3 O at 1.58 to 1.66 Å, where Si had 4 O at 1.61 to 1.65 Å (of which 1 O is now 2.49 Å away), and lies 0.5 Å off the site, and 2 O atoms have moved 0.8 to 0.9 Å off their sites. At a charge of −3, it has 2 O at 1.67 to 1.72 Å, where Si had 4 O at 1.61 to 1.65 Å (of which 2 O are now 2.43 to 2.73 Å away), and lies 0.7 Å off the site, and 3 O atoms have moved 0.7 to 0.9 Å away from the defect's site.", "With self-interaction taken out, the study in r²SCAN traps an electron 1.45 eV from the conduction-band bottom, at a charge of 0. Methods can differ by half an eV or more on such a carrier, even on one structure.", "That near the conduction-band bottom, and at so high a charge, (−1/−2) and (−2/−3) may not lie in the gap at all, given the error of the correction for the cell's size.", "The charge −2 is stable by only 0.10 eV, which is within this method's error, so it may not be stable at all. In the study in r²SCAN, the last electron at a charge of −2 and −3 is bound hardly more deeply, if at all, than one that traps itself in the perfect crystal, which gains 0.90 eV with its self-interaction avoided. So it may belong or pass to the host, and those charges may not be stable. HSE06 often makes so wide a gap too narrow, by a few tenths of an eV or, in the widest, by over 2 eV, so levels may lie further from one edge or both than is given, and one just inside the true gap may be missed."]}, "run_times": {"this_property": ["Our DFT code, r²SCAN single point (11 atoms, 75 k-points): 9 s on 4 vCPUs (AMD EPYC).", "Our DFT code, HSE06 single point with band energies (11 atoms, 36 k-points, bands at 3 k-points): 34 s on 16 vCPUs (AMD EPYC).", "Our DFT code, r²SCAN single point with band energies (11 atoms, 144 k-points, bands at 4 k-points): 11 s on 4 vCPUs (AMD EPYC).", "Our DFT code, r²SCAN DFPT Γ-point phonons, permittivity and Born charges with their ground state (11 atoms, 75 k-points, further k-points of its own for the field's response): 24 s on 16 vCPUs (AMD EPYC).", "pydefect, finite-size charge corrections, 32 runs: 2 to 4 s each on 4 vCPUs (AMD EPYC), summing to 78 s.", "Its runs, timed or not, include those on the perfect crystal, and the semilocal search for the defect's structures."]}}